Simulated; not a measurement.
{"property": "hyperfine couplings of a paramagnetic defect, as ESR and ENDOR would see them", "host": "zinc-blende GaP", "formula": "GaP", "defect": "Au on a site of Ga", "symbol": "Au_Ga", "charge": -1, "spin_S": "1/2", "method": "Every coupling is calculated by DFT, and not measured, in the plane-wave PAW program VASP 6.6.1 (a patched build), with the tensors as in Szász, Hornos, Marsman and Gali (Phys. Rev. B 88, 075202). Each is under its method's name: the screened hybrid HSE06; DD-PBE0, an unscreened hybrid with a share of 1/ε∞ = 0.107 of exact exchange (with ε∞ from r²SCAN in our DFT code); the meta-GGA r²SCAN; or the GGA PBEsol. With less exact exchange a trapped carrier tends to spread further. The cell has 216 sites, on r²SCAN's lattice from our DFT code, with one mean-value k-point, a cutoff of 400 eV and the PAW files Au, Ga_GW and P_GW. The starting structure and the spin came from an earlier search over sites, shapes and spins, in r²SCAN and HSE06 in our DFT code. HSE06 relaxed it at that spin, aiming at forces under 0.05 eV/Å. Each method was then made self-consistent at that one structure and spin, from HSE06's orbitals. To show the one k-point's error, which is probably smaller in the hybrids, PBEsol was also run on a 2×2×2 Monkhorst–Pack mesh. The contact term includes VASP's perturbative term for the core's polarisation at Au, which VASP finds with a GGA's potential in every method. It leaves out the frozen core's polarisation at Ga and P. No quadrupole coupling is given for Au and Ga, as the field gradient there depends too much on the PAW file or on spin–orbit coupling. The calculation is scalar-relativistic, with no spin–orbit coupling, and so has no g shift and no orbital term. It has no vibrations either. Nuclear spins, moments and abundances are from EasySpin's table, after Stone (IAEA INDC(NDS)-0658 and 0650).", "lab_check": "For transition-metal guests' own nuclei, the method missed its check against 28 measured couplings: HSE06's median error in a coupling's size was 39%, with 8 within 30%. DD-PBE0's was 39%, r²SCAN's 51% and PBEsol's 48%. Even the 16 d³ and d⁵ ions of V to Fe, which have little orbital moment, were all too small in size in HSE06, by 30 to 57%. The 5 d⁷ and d⁸ ions of Co, Ni and Cu, whose orbital term is left out, were all too large, by 15 to 216%. For nuclei other than transition-metal guests' own, the method passed its check against 73 measured couplings of 45 centres: HSE06's median error in a coupling's size was 7%, with 65 within 30%. DD-PBE0's was 7%, r²SCAN's 10% and PBEsol's 19%. HSE06's median error in 16 measured quadrupole couplings' sizes was 8%, and 58 of 71 centres had the point group of their source's model. Signs weren't checked, and many of the measured values were read from abstracts or from others' tables. Another 8 measured centres have no finished calculation.", "known_error": "In tests in HSE06 on a few centres, the largest coupling of the atom with the most spin changed by up to 7% in a cell twice as large (5 centres, in SiC, AlN, Si₃N₄ and HfO₂), by up to 3% with a higher cutoff and finer grids (9 centres), and by under 1% when relaxed further (10). In the first two of those tests, weaker couplings changed by up to 11% and 6%. All of those were at the Γ point. For five more centres in smaller cells of InGaZnO₄, In₂O₃ and ZnO, three of them at a mean-value point, the higher cutoff and finer grids changed none by over 4%. In narrower gaps the spin reaches further, and the errors are larger: for Se⁺ in Si, in PBEsol, 512 sites on a mesh changed the nearest Si's coupling by about 20%, and a weaker one by over a factor of two. Each PAW file was tested on a few small radicals or free ions, against all-electron X2C in PySCF in the same functional, with the coupling's operator by our own code. Each isotope below has VASP's error in a for the worst test with s-like spin, and for the worst with pure p or d spin, whose a comes from polarisation alone, where there was such a test. Those errors are percentages of the all-electron HSE06 value, and a positive one lies on the side away from zero. With p or d spin, much of r²SCAN's and PBEsol's difference from HSE06 in a is this error in the core's treatment, so b and the atoms' spins compare the functionals more fairly. The field gradients weren't tested in that way. Quadrupole couplings of B, Zn, Ga, Ge and In may be somewhat off. Searching 47 defects again, with three times the random moves, found a state that was over 0.1 eV lower at 5 of their 154 stable charges (3%), all in oxides.", "definitions": "Couplings are for H = S·A·I, with the state's whole spin S, and include the sign of the isotope's magnetic moment. The isotropic part a is the contact term. The axial part b is half of the dipolar principal value of largest size, so an axial tensor has a + 2b along its axis and a − b across it. At g = 2, 28.0 MHz splits a line by 1 mT. Vzz is the electric field gradient's principal value of largest size, and η is |Vxx − Vyy|/|Vzz|. In the methods other than HSE06, b and Vzz are from the principal values whose axes lie nearest to HSE06's. An atom's spin is the net spin, in electrons, of all the space that is nearer to it than to any other atom, so a vacancy's is shared among its neighbours. The parts by angular momentum are those within its PAW sphere, which misses much of a diffuse orbital and can take in some of a neighbour's. Places are in Å from the defect's middle. They and the axes are in the Cartesian frame of the primitive cell below. A small v is a vacancy.", "notes": ["Spin lies in the d shell of Au. Except in high-spin d⁵ and octahedral d³, the missing orbital term can change its couplings by up to a factor of three, or even their sign."], "structure_in_HSE06": {"in_words": "One Au lies on a 4-fold site of Ga, with 4 P at 2.40 to 2.42 Å.", "atoms_as_element_x_y_z_spin": ["Au 0.00 0.00 0.00 0.23", "P 1.31 1.34 1.49 0.08", "P 1.31 -1.49 -1.35 0.08", "P -1.45 1.36 -1.36 0.01", "P -1.36 -1.42 1.42 0.29"]}, "spin_on_all_atoms_by_element": {"HSE06": {"Au": 0.23, "Ga": 0.1, "P": 0.67}, "DD-PBE0": {"Au": 0.21, "Ga": 0.11, "P": 0.68}, "r²SCAN": {"Au": 0.21, "Ga": 0.09, "P": 0.69}, "PBEsol": {"Au": 0.19, "Ga": 0.13, "P": 0.69}, "PBEsol on the mesh": {"Au": 0.19, "Ga": 0.13, "P": 0.68}}, "isotopes": {"¹⁹⁷Au": {"I": "3/2", "γ/2π_MHz/T": 0.741, "Q_barn": 0.547, "natural_abundance_percent": 100.0, "tests_on_radicals": {"with pure d spin": {"all_electron_a_in_HSE06_MHz": -179, "VASP's_error_percent": {"HSE06": -9, "PBEsol": 14}}, "with s-like spin": {"all_electron_a_in_HSE06_MHz": 2786, "VASP's_error_percent": {"HSE06": 5, "r²SCAN": 8, "PBEsol": 12}}, "VASP's_error_in_b_in_HSE06_percent": 25}}, "³¹P": {"I": "1/2", "γ/2π_MHz/T": 17.251, "natural_abundance_percent": 100.0, "tests_on_radicals": {"with s-like spin": {"all_electron_a_in_HSE06_MHz": 1159, "VASP's_error_percent": {"HSE06": 2, "r²SCAN": -4, "PBEsol": 3}}, "with pure p spin": {"all_electron_a_in_HSE06_MHz": 131, "VASP's_error_percent": {"HSE06": 14, "r²SCAN": -21, "PBEsol": 31}}, "VASP's_error_in_b_in_HSE06_percent": -1}}, "⁶⁹Ga": {"I": "3/2", "γ/2π_MHz/T": 10.248, "Q_barn": 0.171, "natural_abundance_percent": 60.108, "tests_on_radicals": {"with s-like spin": {"all_electron_a_in_HSE06_MHz": 1783, "VASP's_error_percent": {"HSE06": 1, "r²SCAN": -4, "PBEsol": 1}}, "with pure p spin": {"all_electron_a_in_HSE06_MHz": -310, "VASP's_error_percent": {"HSE06": 6, "r²SCAN": 39, "PBEsol": 2}}, "VASP's_error_in_b_in_HSE06_percent": 3}}}, "about_the_shells": "No symmetry was imposed on the runs. The approximate point group has those of the crystal's operations that keep the nearby atoms within 0.07 Å (0.2 Å in a flexible network, if its bonds match), and the main spins and their couplings within 15%, in HSE06 or on a mesh if one was run. Spins and tensors are averaged over it, since the supercell and its k-point often have less symmetry than the defect. Where they split like nuclei by more than that, the group found is too low. A shell is the nuclei of one element that lie about as far from the defect's middle and whose principal values match within about 5% of the largest, by symmetry or by chance. Its values are their mean, and its place, neighbours and axis are those of one of them. Only the defect's own atoms, those with the most spin and the most strongly coupled are given, and none that lies nearly as close to the defect's image in the next cell. The values are for one frozen structure, whose spin can be gathered on fewer atoms than ESR finds. A real centre that hops or tunnels between like distortions shows their average, and one on another of the host's sites may differ.", "approximate_point_group": "Cs", "shells": [{"nucleus": "¹⁹⁷Au", "count": 1, "role": "the defect's own", "place_Å": "0.00 0.00 0.00", "from_the_nearest_atom_with_the_most_spin_Å": 2.42, "neighbours": "4 P at 2.40 to 2.42 Å", "spin_on_each_atom": {"HSE06": 0.228, "DD-PBE0": 0.213, "r²SCAN": 0.213, "PBEsol": 0.186, "PBEsol on the mesh": 0.187}, "spin_in_its_sphere_in_HSE06": {"s": -0.004, "p": 0.048, "d": 0.144}, "isotropic_a_MHz": {"HSE06": -49.8, "DD-PBE0": -35.5, "r²SCAN": -37.6, "PBEsol": -17.5, "PBEsol on the mesh": -19.6}, "core's_part_of_a_in_HSE06_MHz": -24.1, "axial_b_MHz": {"HSE06": 15.4, "DD-PBE0": 13.7, "r²SCAN": 14.0, "PBEsol": 11.6, "PBEsol on the mesh": 8.83}, "principal_values_in_HSE06_MHz": [-69.9, -60.6, -19.0], "axis_of_b_in_HSE06": "0.70 0.51 -0.51"}, {"nucleus": "³¹P", "count": 1, "role": "the one with the most spin in HSE06", "place_Å": "-1.36 -1.42 1.42", "neighbours": "3 Ga at 2.33 to 2.35 Å and 1 Au at 2.42 Å", "spin_on_each_atom": {"HSE06": 0.287, "DD-PBE0": 0.256, "r²SCAN": 0.267, "PBEsol": 0.215, "PBEsol on the mesh": 0.185}, "spin_in_its_sphere_in_HSE06": {"s": 0.016, "p": 0.16, "d": -0.001}, "isotropic_a_MHz": {"HSE06": 279, "DD-PBE0": 229, "r²SCAN": 284, "PBEsol": 194, "PBEsol on the mesh": 167}, "axial_b_MHz": {"HSE06": 103, "DD-PBE0": 92.2, "r²SCAN": 93.3, "PBEsol": 77.0, "PBEsol on the mesh": 64.4}, "principal_values_in_HSE06_MHz": [485, 176, 175], "axis_of_b_in_HSE06": "0.66 0.53 -0.53"}, {"nucleus": "³¹P", "count": 2, "place_Å": "1.31 -1.49 -1.35", "from_the_nearest_atom_with_the_most_spin_Å": 3.85, "neighbours": "3 Ga at 2.31 to 2.35 Å and 1 Au at 2.40 Å", "spin_on_each_atom": {"HSE06": 0.083, "DD-PBE0": 0.083, "r²SCAN": 0.082, "PBEsol": 0.077, "PBEsol on the mesh": 0.081}, "spin_in_its_sphere_in_HSE06": {"s": 0.004, "p": 0.045, "d": 0.002}, "isotropic_a_MHz": {"HSE06": 55.6, "DD-PBE0": 47.3, "r²SCAN": 62.0, "PBEsol": 43.7, "PBEsol on the mesh": 47.5}, "axial_b_MHz": {"HSE06": 30.0, "DD-PBE0": 29.6, "r²SCAN": 28.7, "PBEsol": 27.3, "PBEsol on the mesh": 26.6}, "principal_values_in_HSE06_MHz": [116, 26.6, 24.8], "axis_of_b_in_HSE06": "0.79 -0.15 -0.60"}, {"nucleus": "³¹P", "count": 2, "place_Å": "-4.12 -1.39 4.12", "from_the_nearest_atom_with_the_most_spin_Å": 3.85, "neighbours": "4 Ga at 2.36 to 2.38 Å", "spin_on_each_atom": {"HSE06": 0.032, "DD-PBE0": 0.033, "r²SCAN": 0.034, "PBEsol": 0.034, "PBEsol on the mesh": 0.028}, "spin_in_its_sphere_in_HSE06": {"s": 0.002, "p": 0.019}, "isotropic_a_MHz": {"HSE06": 37.9, "DD-PBE0": 34.4, "r²SCAN": 44.8, "PBEsol on the mesh": 33.4}, "axial_b_MHz": {"HSE06": 12.8, "DD-PBE0": 13.2, "r²SCAN": 13.2, "PBEsol": 13.6, "PBEsol on the mesh": 10.7}, "principal_values_in_HSE06_MHz": [63.4, 25.5, 24.8], "axis_of_b_in_HSE06": "0.67 0.39 -0.63"}, {"nucleus": "³¹P", "count": 2, "place_Å": "4.04 -1.40 -4.05", "from_the_nearest_atom_with_the_most_spin_Å": 7.69, "neighbours": "4 Ga at 2.36 to 2.38 Å", "spin_on_each_atom": {"HSE06": 0.023, "DD-PBE0": 0.024, "r²SCAN": 0.025, "PBEsol": 0.025, "PBEsol on the mesh": 0.022}, "spin_in_its_sphere_in_HSE06": {"s": 0.002, "p": 0.013}, "isotropic_a_MHz": {"HSE06": 29.4, "DD-PBE0": 27.9, "r²SCAN": 35.4, "PBEsol": 28.5, "PBEsol on the mesh": 28.5}, "axial_b_MHz": {"HSE06": 9.09, "DD-PBE0": 9.54, "r²SCAN": 9.57, "PBEsol": 9.86, "PBEsol on the mesh": 8.17}, "principal_values_in_HSE06_MHz": [47.6, 20.6, 20.0], "axis_of_b_in_HSE06": "0.68 -0.33 -0.65"}, {"nucleus": "⁶⁹Ga", "count": 2, "place_Å": "2.64 2.66 0.08", "from_the_nearest_atom_with_the_most_spin_Å": 5.87, "neighbours": "4 P at 2.35 to 2.38 Å", "spin_on_each_atom": {"HSE06": 0.018, "DD-PBE0": 0.018, "r²SCAN": 0.018, "PBEsol": 0.019, "PBEsol on the mesh": 0.016}, "spin_in_its_sphere_in_HSE06": {"s": 0.002, "p": 0.01, "d": 0.006}, "isotropic_a_MHz": {"HSE06": 35.1, "DD-PBE0": 34.6, "r²SCAN": 35.6, "PBEsol": 35.9, "PBEsol on the mesh": 32.3}, "axial_b_MHz": {"HSE06": 5.64, "DD-PBE0": 5.42, "r²SCAN": 5.5, "PBEsol": 5.09, "PBEsol on the mesh": 4.17}, "principal_values_in_HSE06_MHz": [46.4, 30.1, 28.8], "axis_of_b_in_HSE06": "-0.51 -0.52 0.69"}, {"nucleus": "⁶⁹Ga", "count": 1, "place_Å": "-0.08 2.69 -2.69", "from_the_nearest_atom_with_the_most_spin_Å": 5.95, "neighbours": "4 P at 2.32 to 2.37 Å", "spin_on_each_atom": {"HSE06": 0.011, "DD-PBE0": 0.01, "r²SCAN": 0.011, "PBEsol": 0.01, "PBEsol on the mesh": 0.008}, "spin_in_its_sphere_in_HSE06": {"s": 0.003, "p": 0.009, "d": 0.002}, "isotropic_a_MHz": {"PBEsol": 32.7, "PBEsol on the mesh": 22.6}, "axial_b_MHz": {"HSE06": 4.12, "DD-PBE0": 3.96, "r²SCAN": 4.33, "PBEsol": 3.79, "PBEsol on the mesh": 3.01}, "principal_values_in_HSE06_MHz": [44.8, 32.5, 32.4], "axis_of_b_in_HSE06": "0.67 0.53 -0.53"}, {"nucleus": "³¹P", "count": 1, "place_Å": "-1.40 -4.14 4.14", "from_the_nearest_atom_with_the_most_spin_Å": 3.84, "neighbours": "4 Ga at 2.35 to 2.37 Å", "spin_on_each_atom": {"HSE06": 0.018, "DD-PBE0": 0.018, "r²SCAN": 0.019, "PBEsol": 0.018, "PBEsol on the mesh": 0.015}, "spin_in_its_sphere_in_HSE06": {"s": 0.001, "p": 0.011}, "isotropic_a_MHz": {"HSE06": 21.9, "DD-PBE0": 18.4, "r²SCAN": 24.6, "PBEsol": 16.9, "PBEsol on the mesh": 13.1}, "axial_b_MHz": {"HSE06": 7.35, "DD-PBE0": 7.26, "r²SCAN": 7.54, "PBEsol": 7.33, "PBEsol on the mesh": 6.18}, "principal_values_in_HSE06_MHz": [36.6, 14.7, 14.4], "axis_of_b_in_HSE06": "-0.49 -0.61 0.61"}], "agreement_between_methods": {"about": "Each is against HSE06. The overlap is 1 − Σ|s − s′|/Σ(|s| + |s′|) over all atoms, and is 1 where their spins are the same. The counts and the mean are over the shells above that have a principal value of 5 MHz or more in HSE06, and the mean is of the changes' sizes, in the principal value whose axis lies nearest to that of HSE06's largest.", "DD-PBE0": {"overlap_of_the_atoms'_spins": 0.95, "shells_with_the_same_sign_of_a": "8 of 8", "same_strongest_shell": true, "mean_change_in_the_largest_principal_value_percent": 9}, "r²SCAN": {"overlap_of_the_atoms'_spins": 0.95, "shells_with_the_same_sign_of_a": "8 of 8", "same_strongest_shell": true, "mean_change_in_the_largest_principal_value_percent": 8}, "PBEsol": {"overlap_of_the_atoms'_spins": 0.87, "shells_with_the_same_sign_of_a": "8 of 8", "same_strongest_shell": true, "mean_change_in_the_largest_principal_value_percent": 16}}, "host_crystal": {"space_group": "F-43m", "primitive_cell_Å": ["2.7260 -2.7260 0.0000", "-2.7260 0.0000 -2.7260", "2.7260 2.7260 0.0000"], "supercell_matrix": [[-3, -6, -3], [-3, 0, 3], [-3, 0, -3]], "nearest_image_Å": 16.4}, "run_times": ["a rough start in PBEsol or PBEsol+U, an HSE06 relaxation, and the couplings in HSE06 and then in the three other methods, and in PBEsol on a mesh, in VASP (216 atoms): 9,959 s on 32 vCPUs (Intel Xeon)."]}